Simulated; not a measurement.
{"formula": "KCoB4O6F3", "space_group": "P2_1/c", "property": "effective masses", "method": {"name": "r²SCAN+U without spin–orbit coupling or phonons, as the bare bands' conductivity masses, averaged over each edge's carriers at 300 K", "program": "The DFT code and BoltzTraP2 26.3.1"}, "notes": ["A carrier's mass is the harmonic mean over directions.", "The distance to the next band is the least at one k-point, among the states within 0.1 eV of the edge.", "A density-of-states mass is that of one band with both spins which would hold as many carriers.", "The moments are held in their order, which a real crystal may have lost at 300 K. Another order, even of nearly the same energy, can halve or double a heavy mass.", "Values are capped at 50 mₑ. A heavier mass is only rough, and the interpolation's noise can make it far too light.", "These masses can depend strongly on the U, and with the same U two codes differed by a quarter in one of our tests. Real carriers in such a crystal may hop as small polarons, which are left out.", "Coordinates of k are in the reciprocal axes of the conventional cell.", "The remaining notes are on the crystal's structure and ground state.", "In our tests on oxides, the gap in r²SCAN with a U missed measured ones by 0.5 eV on average, and was about as often too wide as too narrow.", "r²SCAN+U can choose the wrong magnetic order, or give one to a crystal that really has none."], "caution": "Some of these results are doubtful; see the notes after them.", "values": {"electron_mass_mₑ": "over 50", "electron_masses_by_direction_mₑ": {"along b": "over 50", "along c": "over 50", "along a": "over 50"}, "electron_density_of_states_mass_mₑ": 18, "effective_density_of_conduction_states_at_300_K_per_cm3": 1.9e+21, "conduction_bottom_at": "near k = (0.07, 0, 0.27)", "distance_to_the_next_conduction_band_of_its_spin_eV": 0.0, "distance_to_the_conduction_bottom_of_the_other_spin_eV": 2.06, "hole_mass_mₑ": "over 50", "hole_masses_by_direction_mₑ": {"along c": "over 50", "along b": "over 50", "along a": "over 50"}, "hole_density_of_states_mass_mₑ": 21, "effective_density_of_valence_states_at_300_K_per_cm3": 2.4e+21, "valence_top_at": "Γ", "distance_to_the_next_valence_band_of_its_spin_eV": 0.0, "distance_to_the_valence_top_of_the_other_spin_eV": 0.24}, "structure": {"cell": {"a": 9.113, "b": 7.584, "c": 8.76, "beta": 90.11}, "sites": [["K", "4e", 0.0152, 0.2298, 0.3732], ["Co", "4e", 0.491, 0.2363, 0.3792], ["B", "4e", 0.2952, 0.0807, 0.1223], ["B", "4e", 0.3018, 0.5903, 0.8763], ["B", "4e", 0.3036, 0.0808, 0.626], ["B", "4e", 0.3568, 0.5823, 0.3754], ["O", "4e", 0.3373, 0.0598, 0.2808], ["O", "4e", 0.3444, 0.2494, 0.0628], ["O", "4e", 0.355, 0.5626, 0.0311], ["O", "4e", 0.3573, 0.5665, 0.5306], ["O", "4e", 0.362, 0.0645, 0.7844], ["O", "4e", 0.3642, 0.7455, 0.31], ["F", "4e", 0.1379, 0.0663, 0.1055], ["F", "4e", 0.1459, 0.6187, 0.8781], ["F", "4e", 0.1469, 0.0713, 0.6429]], "relaxed_in": "r²SCAN+U (U = 2.3 eV on Co)", "starting_structure": "a measured one from the Crystallography Open Database"}, "ground_state": {"method": "r²SCAN+U", "program": "dft", "energy_above_hull_meV_per_atom": 0, "magnetic_order": "ferromagnetic", "kind_of_order_is_decided_in_this_method": false}, "notes_on_the_results": {"notes": ["Electrons, whose edge lies at a point near k = (0.07, 0, 0.27): 94 mₑ along b, 130 along c and 2700 along a, with a harmonic mean of 160. Their density-of-states mass, that of one band with both spins which would hold as many carriers as all their valleys do, is 17.9 mₑ. At the edge's own wavevector, the next band of its spin lies 0.02 eV higher. Among the states within 0.1 eV of the edge, that vertical distance falls to zero. The other spin's edge lies about 2.06 eV higher.", "The valence band comes within 0.02 eV of its top at a point near k = (0.07, 0, 0.27) too.", "Holes, whose edge lies at Γ: 59 mₑ along c, 80 along b and over 15000 along a, with a harmonic mean of 100. Their band comes within 0.02 eV of that edge at a point near k = (0.07, 0, 0.27), where the gap counts as direct. Their density-of-states mass, that of one band with both spins which would hold as many carriers as all their valleys do, is 20.7 mₑ. At the edge's own wavevector, the next band of its spin lies 0.04 eV lower. Among the states within 0.1 eV of the edge, that vertical distance falls to zero. The other spin's edge lies about 0.24 eV lower.", "The remaining notes are on the crystal's structure and ground state.", "The magnetic order is undecided, since the lowest states are too close to rank with confidence."], "on_the_method": {"known_error": "We have no test on magnets or on bands as narrow as its electrons' and holes', whose masses depend strongly on the functional and the U, and whose real carriers often hop as small polarons."}}, "run_times": {"this_property": ["r²SCAN+U single point with band energies, 7 runs (60 atoms, 75 k-points, spin-polarised): from 39 s (bands at 2 k-points) to 4.2 min (bands at 160 k-points) on 16 vCPUs (AMD EPYC), summing to 16 min.", "BoltzTraP2, band interpolation and Boltzmann transport (60 atoms, 16 bands, 50 irreducible k-points): 4 s on 4 vCPUs (AMD EPYC).", "Together these used 4.2 vCPU-hours."]}}